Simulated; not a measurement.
{"formula": "Ca2Ir2Ge", "space_group": "C2/c", "property": "relaxed structure and formation energy", "method": {"name": "r²SCAN", "program": "our DFT code", "known_error": "On alloys and other crystals with few anions or none in our tests, it missed measured formation enthalpies by 0.05 eV per atom and volumes by 1.5% on average. Its competing phases and elements may have used any of our builds. Put on one zero, their energies agreed within 0.13 meV per atom in nine of ten, but about one magnetic run in fifty ended in another state."}, "notes": ["A learned potential took the relaxation's first steps, and DFT finished it. No distortion of lower symmetry was looked for, except any that an order of spins or orbitals brings, so the crystal may be unstable against one.", "The values with spin–orbit coupling rest on a further run, with no atom moved. All the others leave it out. In our tests on six compounds, our DFT code and VASP differed by 0.01 eV per atom on average in the coupling's effect on the formation energy.", "The hull is built from a list of measured and predicted phases of these elements, in the same method. Most of those were relaxed by a learned potential and then loosely by DFT, which in a few left the potential's cell as it was.", "In our tests the cohesive energies of 22 transition metals missed by 0.4 eV per atom on average, and a compound carries its elements' errors in proportion.", "The states at the Fermi level are averaged over about 0.1 eV.", "The formation energy is relative to fcc Ca, fcc Ir and diamond Ge.", "Our list of phases has no other structure of this formula, so none was compared."], "values": {"formation_energy_eV_per_atom": -0.71, "energy_above_hull_meV_per_atom": 0, "cohesive_energy_eV_per_atom": 5.17, "band_gap_eV": 0.0, "states_at_fermi_level_per_eV_per_atom": 0.18, "unenhanced_sommerfeld_coefficient_mJ_per_K2_per_mol_of_atoms": 0.43, "density_g_per_cm3": 8.6, "volume_Å3_per_atom": 20.75, "magnetic_order": "none", "formation_energy_with_spin_orbit_eV_per_atom": -0.693, "band_gap_with_spin_orbit_eV": 0.0, "states_at_fermi_level_with_spin_orbit_per_eV_per_atom": 0.17, "dimensions_of_bonding": 3, "is_polar": false, "nearest_neighbours_Å": {"Ir–Ge": 2.48, "Ca–Ir": 2.98}, "neighbours": {"Ca": "6 Ir at 2.98 to 3.11 Å, 4 Ge at 3.12 to 3.67 Å and 5 Ca at 3.47 to 3.71 Å", "Ir": "2 Ge at 2.48 and 2.52 Å, 1 Ir at 2.52 Å and 6 Ca at 2.98 to 3.11 Å", "Ge": "4 Ir (2 at 2.48 and 2 at 2.52 Å) and 8 Ca at 3.12 to 3.67 Å"}, "shortest_distances_of_other_pairs_Å": {"Ge–Ge": 3.89}, "lowest_mixture_of_other_formulas": [{"formula": "Ca3Ir2Ge2", "space_group": "Pbcm", "share_of_atoms": 0.7, "formation_energy_eV_per_atom": -0.767, "structure_is_from": "Alexandria"}, {"formula": "CaIr2", "space_group": "P6_3/mmc", "share_of_atoms": 0.3, "formation_energy_eV_per_atom": -0.545, "structure_is_by_analogy": true}], "energy_above_that_mixture_meV_per_atom": -9}, "structure": {"cell": {"a": 9.733, "b": 5.771, "c": 7.54, "beta": 101.5}, "sites": [["Ca", "8f", 0.1459, 0.1376, 0.1415], ["Ir", "8f", 0.1369, 0.3509, 0.5104], ["Ge", "4e", 0, 0.5815, 0.25]], "relaxed_in": "r²SCAN", "before_relaxation": {"source": "a calculated one from the Open Quantum Materials Database", "space_group": "C2/c", "cell": {"a": 9.815, "b": 5.8, "c": 7.591, "beta": 101.5}, "sites": [["Ca", "8f", 0.1461, 0.1369, 0.1421], ["Ir", "8f", 0.1369, 0.3515, 0.5103], ["Ge", "4e", 0, 0.5818, 0.25]]}}, "notes_on_the_results": {"notes": ["The relaxed crystal is itself among the listed phases, one built by analogy with a form of Ca₂Ir₂Si.", "No lower state came from starting with parallel spins.", "It has no gap, as the valence and conduction bands overlap, by at least 0.57 eV.", "With spin–orbit coupling it has no gap, as the valence and conduction bands overlap by at least 0.33 eV. Without it there is none, as they overlap by at least 0.57 eV. The two overlaps come from different k-points, so a change in them needn't all be the coupling's."]}, "run_times": {"relaxation_and_ground_state": ["The learned potential PET-MAD, first guess at the structure, which DFT may not use (10 atoms): 20 s on 4 vCPUs (AMD EPYC).", "Our DFT code, r²SCAN single point, 2 runs (10 atoms): 12 s (180 k-points, light settings) and 13 s (48 k-points, spin-polarised) on 4 vCPUs (AMD EPYC).", "Our DFT code, r²SCAN single point, 3 runs (10 atoms): from 6 s to 10 s (both of those: 180 k-points, spin-polarised, light settings) on 16 vCPUs (AMD EPYC), summing to 25 s.", "Our DFT code, r²SCAN relaxation (10 atoms, 192 k-points, 6 steps): 14 s on 16 vCPUs (AMD EPYC).", "Our DFT code, r²SCAN single point with band energies, 3 runs (10 atoms, 240 k-points): from 9 s (bands at 24 k-points) to 22 s (bands at 297 k-points) on 16 vCPUs (AMD EPYC), summing to 41 s.", "Our DFT code, r²SCAN single point with density of states (10 atoms, 90 k-points, 720-point k-mesh for the density of states): 13 s on 16 vCPUs (AMD EPYC).", "Our DFT code, r²SCAN+SOC single point with density of states (10 atoms, 90 k-points, 720-point k-mesh for the density of states): 45 s on 16 vCPUs (AMD EPYC).", "Our DFT code, r²SCAN+SOC single point with band energies (10 atoms, 90 k-points, bands at 12 k-points): 13 s on 16 vCPUs (AMD EPYC).", "Together these used 43 vCPU-minutes."]}}